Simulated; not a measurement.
{"formula": "C18H46Cl2N2O2Si2", "space_group": "P-1", "property": "band gap under pressure", "method": {"name": "r²SCAN+rVV10, from cells of slightly less and more volume with the shape and atoms relaxed, at 0 K", "program": "dft", "known_error": "In our tests of r²SCAN on nine mostly stiff crystals without moments, the gap's dE/d ln V was on average 1.0 eV from the measured one and its dE/dP 7 meV per GPa, though a soft crystal's error per GPa can be many times that."}, "notes": ["Its molecules, chains or layers are only weakly bound to one another, so the modulus, and any slope per GPa, is rough.", "The remaining notes are on the crystal's structure and ground state.", "In a crystal of molecules, the gap in r²SCAN+rVV10 was typically 35 to 45% narrower than by G₀W₀ in our tests."], "values": {"gap_slope_with_pressure_meV_per_GPa": 336, "gap_slope_with_log_volume_eV": -3.85, "least_direct_gap_slope_with_log_volume_eV": -2.16, "hydrostatic_bulk_modulus_GPa": 11.5}, "structure": {"cell": {"a": 6.131, "b": 6.203, "c": 18.475, "alpha": 88.86, "beta": 88.02, "gamma": 62.12}, "sites": [["N", "2i", 0.1785, 0.2468, 0.4347], ["H", "2i", 0.0141, 0.7487, 0.6571], ["H", "2i", 0.0299, 0.2196, 0.6913], ["H", "2i", 0.0344, 0.3885, 0.7666], ["H", "2i", 0.0733, 0.6202, 0.4372], ["H", "2i", 0.0774, 0.9207, 0.8881], ["H", "2i", 0.0817, 0.6261, 0.0888], ["H", "2i", 0.1215, 0.0969, 0.0432], ["H", "2i", 0.1306, 0.1926, 0.1321], ["H", "2i", 0.1415, 0.1215, 0.4632], ["H", "2i", 0.1598, 0.0688, 0.772], ["H", "2i", 0.1756, 0.4547, 0.5622], ["H", "2i", 0.2185, 0.3448, 0.3283], ["H", "2i", 0.27, 0.646, 0.0174], ["H", "2i", 0.275, 0.6145, 0.7814], ["H", "2i", 0.3138, 0.8245, 0.3622], ["H", "2i", 0.2896, 0.4096, 0.8939], ["H", "2i", 0.3598, 0.2089, 0.4469], ["H", "2i", 0.4026, 0.4248, 0.086], ["H", "2i", 0.4, 0.097, 0.8744], ["H", "2i", 0.4319, 0.1886, 0.9619], ["H", "2i", 0.4344, 0.6052, 0.6993], ["H", "2i", 0.4561, 0.0804, 0.6515], ["H", "2i", 0.4999, 0.7177, 0.7777], ["Si", "2i", 0.2987, 0.7326, 0.2182], ["C", "2i", -0.0055, 0.503, 0.541], ["C", "2i", 0.0085, 0.2336, 0.7504], ["C", "2i", 0.1088, 0.0564, 0.1008], ["C", "2i", 0.1726, 0.2137, 0.3557], ["C", "2i", 0.2628, 0.6128, 0.0756], ["C", "2i", 0.3079, 0.7971, 0.1183], ["C", "2i", 0.3581, 0.957, 0.3335], ["C", "2i", 0.4387, 0.226, 0.9038], ["C", "2i", 0.4549, 0.5784, 0.7579], ["O", "2i", 0.3493, 0.9432, 0.2575], ["Cl", "2i", 0.294, 0.8378, 0.5522]], "relaxed_in": "r²SCAN+rVV10", "starting_structure": "a measured one from the Crystallography Open Database"}, "ground_state": {"method": "r²SCAN+rVV10", "program": "dft", "energy_above_hull_meV_per_atom": 122, "band_gap_eV": 5.64, "magnetic_order": "none"}, "notes_on_the_results": {"notes": ["With 2% less and more volume (steps of 0.02 in ln V), and the shape and atoms relaxed, the pressure changes by +0.25 and −0.21 GPa, which is a bulk modulus of 11.5 GPa. Each 1% of volume changes a by 0.29%, b by 0.56% and c by 0.19%, and the angles too.", "The r²SCAN+rVV10 gap changes by +80 meV when squeezed and by −75 meV when stretched, so dE/d ln V is −3.85 eV and dE/dP is 336.1 meV per GPa.", "The least direct gap changes by +43 meV when squeezed and by −44 meV when stretched, so its dE/d ln V is −2.16 eV and its dE/dP is 188.6 meV per GPa.", "The remaining notes are on the crystal's structure and ground state.", "Its volume ends 6% smaller than in the measured structure from which it began. The calculation leaves out thermal and zero-point expansion."]}, "run_times": {"this_property": ["r²SCAN+rVV10 relaxation in a fixed cell, 11 runs (72 atoms, 60 k-points): from 12 s (1 step) to 2.2 min (7 steps) on 16 vCPUs, summing to 13 min.", "r²SCAN+rVV10 single point with band energies, 3 runs (72 atoms, 16 k-points, bands at 54 k-points): 12 to 45 s each on 16 vCPUs, summing to 1.7 min.", "Together these used 3.9 vCPU-hours."]}}